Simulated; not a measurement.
{"series": "XPS lines: The electrode's outermost C site at interface 1, in a stack of monoclinic HfO₂(001) between Ti₃AlC(001) electrodes, by what takes it", "what_changes": "what takes it. The atom with the hole differs too, as each member says", "about": "These values are gathered from the members' own records, and the series may have further members that aren't given here. A pair of members is compared in the methods that have both. The methods disagree on it if two put it in opposite orders, each by more than any stated margin, and it's otherwise too close to tell if one is within that margin. Signs are counted likewise. A percentage is null where the mean size is within the margin. Agreement between methods doesn't show that they're right.", "quantities": [{"quantity": "the change that the defect makes in an atom's Ti 2p binding energy, in eV", "methods_and_checks": ["XPS binding energies by ΔSCF in VASP 6.6.1, with plane waves to 420 eV and PAW potentials, in the meta-GGA r²SCAN, the meta-GGA LAK and the GGA PBEsol, each self-consistent. A binding energy is the total energy with one core electron taken from one atom, less the ground state's, with the atoms held. The valence electrons relax about the hole. The hole is spherical and has no spin, and the other core electrons are frozen, so there are no multiplets, spin–orbit splittings, satellites or widths. The structures were relaxed beforehand in our DFT code's r²SCAN. The runs have the one k-point (¼, ¼, 0), 0.2 eV of Gaussian smearing and no spin. The electron goes to the Fermi level, so the cell stays neutral. The hole's periodic images are removed by this study's own model of a Gaussian charge between grounded plates, with the oxide's calculated optical permittivity. The metal's electrons screen the hole, partly on its own atom, whose gain is counted in the bands within about 1 eV of the Fermi level. Holes are made only in the metal and within about 5.5 Å of it, since in so small a cell a further one and its images can pull the oxide's conduction band down to the Fermi level. The defect has the lowest form that a search found near its site, from starts that were built by rule or proposed by learned potentials. It's named as it was built, and its bonds show what it became. Only a few of the added and near atoms have a hole. Most near ones were picked for a bond to an added atom or for the largest change of their potential in our DFT code, so they aren't typical. The Fermi level sets its charge. Its own images are removed by that model too, with the static permittivity and a charge that is fitted to the far atoms' levels. Each binding energy is calculated as a difference from the same line in a gas, and put on an absolute scale by the measured Ti 2p₃/₂ at 465.4 eV in TiCl₄ (as given in Kahk, Faraday Discuss., 236, 364, 2022). A shift uses no measured value. Against measurements, this study's HSE06 values (r²SCAN's at metals) were off on average by 0.32 eV (28.4%) in 55 shifts of atoms at interfaces or defects (with the right sign in 50 of the 51 of 0.3 eV or more), 0.33 eV (12.1%) in 16 shifts between layers (with the right sign in 16 of the 16 of 0.3 eV or more) and 0.42 eV (42% of a typical shift of 1 eV) in 38 lines counted from another element's or from a metal's Fermi level. Our marks are 25% with nine right signs in ten for each of the first two groups, and 0.5 eV for the third. By those, the first misses. Without GeO₂'s values, whose miss led us to change Ge's PAW file, the first group was 0.29 eV (26.6%) off, and the first misses. 49 more measured values have no calculated one. A measured peak's assignment to a bonding is itself often inferred, and some were measured on another shell, as Ga's and Ge's 3d. As a test of the frozen core, HSE06's shifts between gas molecules were set against all-electron ΔSCF in PySCF: Ti 2p was, in one shift, 0.29 eV (7%) too large. Each value is one atom's, in one small model, and atoms of one bonding differ by a few tenths of an eV in a glass. The core is frozen but for the hole."], "members": [{"member": "Cl in place of C (built at C64), 0.8 Å into the electrode from the electrode's outer plane at interface 1: Ti44, 3.3 Å from the defect's centre, with bonds to four Al, four Ti and one C", "note": "With the defect, 4 bonds beyond the defect's own atoms have formed or broken, so the changes include a rearrangement of the stack.", "r²SCAN": -0.16, "LAK": -0.19, "PBEsol": -0.12}, {"member": "F in place of C (built at C64), 2.1 Å into the electrode from the electrode's outer plane at interface 1: Ti84, 3.2 Å from the defect's centre, with bonds to three O, two Al and one Ti", "note": "With the defect, 4 bonds beyond the defect's own atoms have formed or broken, so the changes include a rearrangement of the stack.", "r²SCAN": 0.07, "LAK": 0.0, "PBEsol": 0.18}, {"member": "N in place of C (built at C64), 2.1 Å into the electrode from the electrode's outer plane at interface 1: Ti84, bonded to the added N, with bonds to four Al, one N and one O", "r²SCAN": -0.12, "LAK": -0.14, "PBEsol": -0.08}, {"member": "O in place of C (built at C64), 2.1 Å into the electrode from the electrode's outer plane at interface 1: Ti84, bonded to the added O, with bonds to three Al and two O", "r²SCAN": -0.18, "LAK": -0.23, "PBEsol": -0.1}, {"member": "a vacancy of C (built at C64), 2.0 Å into the electrode from the electrode's outer plane at interface 1: Ti84, 2.3 Å from the defect's centre, with bonds to four Ti, three Al and one O", "r²SCAN": -0.08, "LAK": -0.1, "PBEsol": -0.04}], "agreement": {"margin": 0.1, "all methods": {"on_each_member's_sign": {"agree": 1, "disagree": 0, "too_close_to_tell": 4}, "on_each_pair's_order": {"agree": 3, "disagree": 0, "too_close_to_tell": 7}}, "LAK against r²SCAN": {"on_each_member's_sign": {"agree": 3, "disagree": 0, "too_close_to_tell": 2}, "on_each_pair's_order": {"agree": 3, "disagree": 0, "too_close_to_tell": 7}, "mean_difference": -0.038, "mean_absolute_difference_as_percent_of_the_mean_size": 31.1, "mean_absolute_difference_in_changes_between_members_as_percent_of_their_mean_size": 22.4}, "PBEsol against r²SCAN": {"on_each_member's_sign": {"agree": 1, "disagree": 0, "too_close_to_tell": 4}, "on_each_pair's_order": {"agree": 4, "disagree": 0, "too_close_to_tell": 6}, "mean_difference": 0.062, "mean_absolute_difference_as_percent_of_the_mean_size": 50.8, "mean_absolute_difference_in_changes_between_members_as_percent_of_their_mean_size": 31.0}}}, {"quantity": "the change that the defect makes in an atom's C 1s binding energy, in eV", "methods_and_checks": ["XPS binding energies by ΔSCF in VASP 6.6.1, with plane waves to 420 eV and PAW potentials, in the meta-GGA r²SCAN, the meta-GGA LAK and the GGA PBEsol, each self-consistent. A binding energy is the total energy with one core electron taken from one atom, less the ground state's, with the atoms held. The valence electrons relax about the hole. The hole is spherical and has no spin, and the other core electrons are frozen, so there are no multiplets, spin–orbit splittings, satellites or widths. The structures were relaxed beforehand in our DFT code's r²SCAN. The runs have the one k-point (¼, ¼, 0), 0.2 eV of Gaussian smearing and no spin. The electron goes to the Fermi level, so the cell stays neutral. The hole's periodic images are removed by this study's own model of a Gaussian charge between grounded plates, with the oxide's calculated optical permittivity. The metal's electrons screen the hole, partly on its own atom, whose gain is counted in the bands within about 1 eV of the Fermi level. Holes are made only in the metal and within about 5.5 Å of it, since in so small a cell a further one and its images can pull the oxide's conduction band down to the Fermi level. The defect has the lowest form that a search found near its site, from starts that were built by rule or proposed by learned potentials. It's named as it was built, and its bonds show what it became. Only a few of the added and near atoms have a hole. Most near ones were picked for a bond to an added atom or for the largest change of their potential in our DFT code, so they aren't typical. The Fermi level sets its charge. Its own images are removed by that model too, with the static permittivity and a charge that is fitted to the far atoms' levels. Each binding energy is calculated as a difference from the same line in a gas, and put on an absolute scale by the measured C 1s at 290.91 eV in CH₄ (as given in Huang, J. Chem. Theory Comput., 20, 7990, 2024). A shift uses no measured value. Against measurements, this study's HSE06 values (r²SCAN's at metals) were off on average by 0.32 eV (28.4%) in 55 shifts of atoms at interfaces or defects (with the right sign in 50 of the 51 of 0.3 eV or more), 0.33 eV (12.1%) in 16 shifts between layers (with the right sign in 16 of the 16 of 0.3 eV or more) and 0.42 eV (42% of a typical shift of 1 eV) in 38 lines counted from another element's or from a metal's Fermi level. Our marks are 25% with nine right signs in ten for each of the first two groups, and 0.5 eV for the third. By those, the first misses. Without GeO₂'s values, whose miss led us to change Ge's PAW file, the first group was 0.29 eV (26.6%) off, and the first misses. 49 more measured values have no calculated one. A measured peak's assignment to a bonding is itself often inferred, and some were measured on another shell, as Ga's and Ge's 3d. As a test of the frozen core, HSE06's shifts between gas molecules were set against all-electron ΔSCF in PySCF: C 1s was, on average over 6 shifts, 0.09 eV (2%) off, mostly too large. Each value is one atom's, in one small model, and atoms of one bonding differ by a few tenths of an eV in a glass. The core is frozen but for the hole."], "members": [{"member": "F in place of C (built at C64), 2.1 Å into the electrode from the electrode's outer plane at interface 1: C73, 4.1 Å from the defect's centre, with bonds to six Ti", "note": "With the defect, 4 bonds beyond the defect's own atoms have formed or broken, so the changes include a rearrangement of the stack.", "r²SCAN": 0.08, "LAK": 0.08, "PBEsol": 0.07}, {"member": "N in place of C (built at C64), 2.1 Å into the electrode from the electrode's outer plane at interface 1: C73, 4.1 Å from the defect's centre, with bonds to six Ti", "r²SCAN": 0.02, "LAK": 0.02, "PBEsol": 0.02}, {"member": "O in place of C (built at C64), 2.1 Å into the electrode from the electrode's outer plane at interface 1: C73, 4.0 Å from the defect's centre, with bonds to six Ti", "r²SCAN": 0.04, "LAK": 0.04, "PBEsol": 0.03}, {"member": "a vacancy of C (built at C64), 2.0 Å into the electrode from the electrode's outer plane at interface 1: C73, 4.0 Å from the defect's centre, with bonds to six Ti", "r²SCAN": 0.04, "LAK": 0.04, "PBEsol": 0.05}], "agreement": {"margin": 0.1, "all methods": {"on_each_member's_sign": {"agree": 0, "disagree": 0, "too_close_to_tell": 4}, "on_each_pair's_order": {"agree": 0, "disagree": 0, "too_close_to_tell": 6}}, "LAK against r²SCAN": {"on_each_member's_sign": {"agree": 0, "disagree": 0, "too_close_to_tell": 4}, "on_each_pair's_order": {"agree": 0, "disagree": 0, "too_close_to_tell": 6}, "mean_difference": 0.0, "mean_absolute_difference_as_percent_of_the_mean_size": null, "mean_absolute_difference_in_changes_between_members_as_percent_of_their_mean_size": null}, "PBEsol against r²SCAN": {"on_each_member's_sign": {"agree": 0, "disagree": 0, "too_close_to_tell": 4}, "on_each_pair's_order": {"agree": 0, "disagree": 0, "too_close_to_tell": 6}, "mean_difference": -0.0025, "mean_absolute_difference_as_percent_of_the_mean_size": null, "mean_absolute_difference_in_changes_between_members_as_percent_of_their_mean_size": null}}}]}